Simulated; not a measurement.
{"formula": "Ca6Ni2In", "space_group": "Immm", "property": "orbital make-up of the electronic states", "method": {"name": "r²SCAN, with Löwdin's projections of the states", "program": "our DFT code", "known_error": "In our tests on 61 crystals, our DFT code and VASP agreed within 0.05 eV on a centre and 1 point on a share nine times in ten, but another choice of orbitals often changes a share by 10 to 60% of itself, and typically moves a centre by 0.1 eV, or by 0.3 for an early metal's d and 0.7 for a metal's p."}, "notes": ["Our DFT code projects the states on free atoms' orbitals, made orthogonal by Löwdin's method, and our own script averages over energy, so counts and shares are approximate.", "A shell's centre is the mean energy of the middle 80% of its filled states, over all its element's atoms, and its marks are the means around their 10% and 90% points. Its count includes its share of the bonds, so a formally empty shell has one too.", "Energies are from the Fermi level, and states are counted down to −12 eV, or −17 for In 5s and In 5p. A shell may have gaps between its marks, so its centre is a mean and needn't be a level. Weight in a distant band can pull a mark far out, and the centre too.", "Densities of states are of both spins, and are converged to about 5%, except beside narrow peaks and in dips. Those at the Fermi level are averaged over about 0.1 eV, so beside a steep edge they take in its tail.", "The rest of the states lies in shells that aren't named, such as most elements' outer s, or in no orbital, as between the atoms. Most metals' empty p shells aren't projected on, so their neighbours' counts and shares take in part of that weight.", "The empty d shell of Ca is projected on for the shares, and not for the counts.", "The d shell of Ca is wide enough to take in part of the neighbours' states, so its weight at the Fermi level can be too high.", "These states are calculated without spin–orbit coupling, which would split In 5p.", "The remaining notes are on the crystal's structure and ground state.", "r²SCAN can give a metal moments that are too large, or that the real one lacks, and can choose the wrong order."], "values": {"filled_shells": {"Ni 3d": {"electrons_per_atom": 9.1, "centre_eV": -1.53, "lower_mark_eV": -2.3, "upper_mark_eV": -0.8}, "In 5s": {"electrons_per_atom": 1.7, "centre_eV": -5.15, "lower_mark_eV": -5.9, "upper_mark_eV": -2.3}, "In 5p": {"electrons_per_atom": 3.7, "centre_eV": -1.14, "lower_mark_eV": -2.5, "upper_mark_eV": -0.3}}, "states_at_the_fermi_level_per_eV_per_atom": 0.57, "mean_states_per_eV_per_atom_in_ranges_from_the_fermi_level": {"−1.5 to 0 eV": 1.21, "−0.3 to 0 eV": 0.54, "0 to 0.3 eV": 0.62, "0 to 1.5 eV": 0.79}, "shares_at_the_fermi_level_percent": {"Ca 3d": 44, "Ni 3d": 15, "In 5p": 14, "the rest": 28}, "states_at_the_fermi_level_per_eV_per_atom_of_its_element": {"Ca 3d": 0.38, "Ni 3d": 0.38, "In 5s": 0.025, "In 5p": 0.7}}, "structure": {"cell": {"a": 9.672, "b": 9.929, "c": 10.702}, "sites": [["Ca", "8l", 0, 0.2981, 0.2326], ["Ca", "8m", 0.1939, 0, 0.1759], ["Ca", "8n", 0.2919, 0.3163, 0], ["Ni", "4g", 0, 0.1172, 0], ["Ni", "4i", 0, 0, 0.3937], ["In", "2b", 0, 0.5, 0.5], ["In", "2d", 0.5, 0, 0.5]], "relaxed_in": "r²SCAN", "starting_structure": "a calculated one from the Alexandria database"}, "ground_state": {"method": "r²SCAN", "program": "our DFT code", "energy_above_hull_meV_per_atom": 58, "magnetic_order": "ferromagnetic"}, "notes_on_the_results": {"notes": ["Within 1.5 eV of the Fermi level the density of states, per eV and atom and averaged over about 0.1 eV, is highest (2.19) at −1.20 eV. It stays above half of that from −2.33 to −0.73 eV, which reaches beyond those 1.5 eV. Within 1.5 eV of the Fermi level it is lowest (0.52) at −0.15 eV."]}, "run_times": {"this_property": ["Our DFT code, r²SCAN single point with density of states, 4 runs (18 atoms, 5×5×5 k-mesh, 10×10×10 k-mesh for the density of states, spin-polarised): 2.8 to 13 min each on 16 vCPUs, summing to 29 min.", "Of these, the runs added for the analysis of the shells (methods run: r²SCAN) used 3.6 vCPU-hours.", "Of these, the runs added for the analysis of the Fermi level (methods run: r²SCAN) used 4.3 vCPU-hours.", "A calculation may also rest on runs that weren't added for it."]}}